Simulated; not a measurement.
{"formula": "CaC2", "space_group": "I4/mmm", "property": "relaxed structure and ground state", "method": {"name": "rev-vdW-DF2", "program": "VASP 6.6.1", "in_general": "The crystal is relaxed with density functional theory in VASP, a plane-wave PAW code, using rev-vdW-DF2, a nonlocal van der Waals functional, with spin. DFT starts from a learned potential's guess (PET-MAD or PET-OMat) where that lies near the starting structure, and from the starting structure too where the guess goes far. A few collinear magnetic orders are tried wherever a moment survives, and the relaxation keeps the starting symmetry unless such an order lowers it. All this is at 0 K, for perfectly ordered crystals, without zero-point energy, spin–orbit coupling or a Hubbard U. VASP gives the energies, forces and stresses, and our own optimiser moves the atoms and the cell, with the stress corrected for the finite cutoff."}, "structure": {"cell": {"a": 3.84, "c": 6.366}, "sites": [["Ca", "2a", 0, 0, 0], ["C", "4e", 0, 0, 0.4011]], "relaxed_in": "rev-vdW-DF2", "starting_structure": "a calculated one from the Materials Project", "before_relaxation": {"space_group": "I4/mmm", "cell": {"a": 3.869, "c": 6.404}, "sites": [["Ca", "2a", 0, 0, 0], ["C", "4e", 0, 0, 0.4021]]}}, "values": {"volume_Å3_per_atom": 15.64, "density_g_per_cm3": 2.27, "formation_energy_eV_per_atom": -0.081, "band_gap_eV": 1.25, "least_direct_gap_eV": 2.31, "magnetic_order": "none"}, "notes_on_the_results": {"notes": ["Relaxed CaC₂: space group I4/mmm, 3 atoms in the primitive cell, 15.64 Å³ per atom, 2.27 g/cm³", "Neighbours: Ca has 10 C (2 at 2.55 and 8 at 2.79 Å). C has 1 C at 1.26 Å and 5 Ca (1 at 2.55 and 4 at 2.79 Å). The shortest Ca–Ca distance is 3.84 Å.", "Formation energy: −0.081 eV per atom, from fcc Ca (space group Fm-3m) and graphite (space group P6_3/mmc).", "Magnetism: no moments survive from a start with parallel spins.", "Band gap (rev-vdW-DF2): 1.25 eV, indirect, from a point near k = (0, 0, 0.92) to the zone-boundary point k = (0.5, 0.5, 0). The least direct gap is 2.31 eV, at the zone-boundary point k = (0.5, 0.5, 0). Here k is in the reciprocal axes of the conventional cell."]}, "run_times": {"this_calculation": ["VASP, rev-vdW-DF2 single point, 2 runs (3 atoms): 22 s (432 k-points) and 53 s (5×5×5 k-mesh, spin-polarised, light settings) on 16 vCPUs (AMD EPYC).", "The learned potential PET-OMat, finite-difference Hessian to precondition DFT's relaxation (3 atoms): 13 s on 4 vCPUs (AMD EPYC).", "VASP, rev-vdW-DF2 relaxation (3 atoms, 5×5×5 k-mesh, 4 steps): 35 s on 16 vCPUs (AMD EPYC).", "VASP, rev-vdW-DF2 single point with band energies (3 atoms, 200 k-points, bands at 121 k-points): 20 s on 16 vCPUs (Intel Xeon).", "Together these used 36 vCPU-minutes."]}}